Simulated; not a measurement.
{"formula": "Ni3Zn2Al", "space_group": "P4/mmm", "property": "relaxed structure and formation energy", "method": {"name": "r²SCAN", "program": "dft", "known_error": "On alloys and other crystals with few anions or none in our tests, it missed measured formation enthalpies by 0.05 eV per atom and volumes by 1.5% on average. Its competing phases and elements may have used one too. Put on one zero, their energies agreed within 0.13 meV per atom in nine of ten, but about one magnetic run in fifty ended in another state."}, "notes": ["A learned potential took the relaxation's first steps, and DFT finished it. No distortion of lower symmetry was looked for, except any that an order of spins or orbitals brings, so the crystal may be unstable against one.", "The hull is built from a list of measured and predicted phases of these elements, in the same method. Most of those were relaxed by a learned potential and then loosely by DFT, which in a few left the potential's cell as it was.", "In our tests the cohesive energies of 22 transition metals missed by 0.4 eV per atom on average, and a compound carries its elements' errors in proportion.", "The states at the Fermi level are averaged over about 0.1 eV.", "A label such as Ni1 counts that element's sites, in the structure's order.", "The formation energy is relative to ferromagnetic fcc Ni, hcp Zn and fcc Al.", "Our list of phases has no other structure of this formula, so none was compared."], "structure": {"cell": {"a": 2.755, "c": 9.196}, "sites": [["Ni", "1a", 0, 0, 0], ["Ni", "2g", 0, 0, 0.3383], ["Zn", "2h", 0.5, 0.5, 0.1671], ["Al", "1d", 0.5, 0.5, 0.5]], "relaxed_in": "r²SCAN", "before_relaxation": {"source": "a calculated one from the Alexandria database", "space_group": "P4/mmm", "cell": {"a": 2.776, "c": 9.416}, "sites": [["Ni", "1a", 0, 0, 0], ["Ni", "2g", 0, 0, 0.3404], ["Zn", "2h", 0.5, 0.5, 0.168], ["Al", "1d", 0.5, 0.5, 0.5]]}}, "values": {"formation_energy_eV_per_atom": -0.393, "energy_above_hull_meV_per_atom": 3, "cohesive_energy_eV_per_atom": 3.81, "band_gap_eV": 0.0, "states_at_fermi_level_per_eV_per_atom": 0.46, "unenhanced_sommerfeld_coefficient_mJ_per_K2_per_mol_of_atoms": 1.08, "density_g_per_cm3": 7.94, "volume_Å3_per_atom": 11.64, "magnetic_order": "none", "dimensions_of_bonding": 3, "is_polar": false, "nearest_neighbours_Å": {"Ni–Al": 2.45, "Ni–Zn": 2.48}, "neighbours": {"Ni1": "8 Zn at 2.48 Å and 4 Ni at 2.76 Å", "Ni2": "4 Al at 2.45 Å, 4 Zn at 2.50 Å and 4 Ni at 2.76 Å", "Zn": "8 Ni (4 at 2.48 and 4 at 2.50 Å) and 4 Zn at 2.76 Å", "Al": "8 Ni at 2.45 Å and 4 Al at 2.76 Å"}, "shortest_distances_of_other_pairs_Å": {"Zn–Al": 3.06}, "lowest_mixture_of_other_formulas": [{"formula": "Ni2ZnAl", "space_group": "P4/mmm", "share_of_atoms": 0.5, "formation_energy_eV_per_atom": -0.467, "structure_is_from": "Alexandria"}, {"formula": "Ni6Zn5Al", "space_group": "P2/m", "share_of_atoms": 0.5, "formation_energy_eV_per_atom": -0.325, "structure_is_from": "Alexandria"}], "energy_above_that_mixture_meV_per_atom": 3}, "notes_on_the_results": {"notes": ["The relaxed crystal is itself among the listed phases, one from Alexandria.", "No lower state came from starting with parallel or opposed spins."]}, "run_times": {"relaxation_and_ground_state": ["The learned potential PET-OMat, first guess at the structure, which DFT may not use (6 atoms): 10 s on 4 vCPUs (AMD EPYC).", "r²SCAN single point, 14 runs: from 6 s (6 atoms, 512 k-points, light settings) to 22 s (12 atoms, 242 k-points, spin-polarised, light settings) on 4 vCPUs (AMD EPYC), summing to 2.8 min.", "r²SCAN relaxation (6 atoms, 512 k-points, 10 steps): 20 s on 4 vCPUs (AMD EPYC).", "r²SCAN single point with band energies (6 atoms, 588 k-points, bands at 288 k-points): 16 s on 4 vCPUs (AMD EPYC).", "Together these used 14 vCPU-minutes."]}}